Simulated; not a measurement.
{"formula": "YPd2Pb", "space_group": "Fm-3m", "property": "phonon spectrum", "method": {"name": "harmonic phonons by finite displacements in r²SCAN", "program": "The DFT code for the forces and phonopy 4.13 for the interpolation, with our own scripts for the force constants and sums", "known_error": "In our tests on crystals that r²SCAN makes metals without moments, the entropy at 298 K was typically 2% from the measured one and at worst 13% too low (13 crystals), the highest optical frequency at Γ, without any longitudinal shift, typically 4% and at worst 14% (14), and the zone's boundary wasn't tested."}, "notes": ["The force constants are from frozen waves at 6 distinct wavevectors, on a superlattice that is at least 13 Å across. The softest waves were calculated again with more k-points.", "The electrons are smeared by 0.15 eV, which weakens any anomaly that comes from the Fermi surface.", "The sums over the modes are given whether or not the crystal survives to each temperature, and leave out anharmonicity, thermal expansion and the electrons' part.", "The k-points can move a metal's low modes far: in our tests a denser mesh raised one by half in one metal, and made a large imaginary one real in another.", "An instability that the Fermi surface causes between the calculated wavevectors could be missed, as could a weak one to a uniform strain.", "The Debye temperature is that of a Debye spectrum with the same mean frequency, and can lie far from the usual one, which rests on the sound waves.", "The dispersion's lines are in the reciprocal axes of the conventional cell, and run from Γ up to the wave that doubles the primitive cell. A point with * is interpolated, which is least sure for the lowest branches, and can make a real mode imaginary.", "The vibrations are calculated without spin–orbit coupling, which can shift them with such heavy atoms."], "values": {"has_imaginary_modes": false, "highest_frequency_cm-1": 162, "optical_frequencies_at_gamma_cm-1": [54, 54, 54, 103, 103, 103, 151, 151, 151], "frequencies_at_zone_boundary_cm-1": {"X": [17, 17, 66, 71, 82, 82, 83, 83, 83, 153, 153, 162], "L": [47, 47, 48, 48, 67, 72, 104, 104, 104, 147, 147, 157]}, "dispersion_cm-1": {"(ζ, 0, 0)": {"ζ = 0": [0, 0, 0, 54, 54, 54, 103, 103, 103, 151, 151, 151], "ζ = 1/4*": [19, 19, 40, 51, 51, 61, 101, 103, 103, 150, 151, 151], "ζ = 1/2": [31, 31, 49, 49, 68, 68, 93, 100, 100, 152, 152, 153], "ζ = 3/4*": [23, 23, 66, 66, 68, 76, 82, 94, 94, 153, 153, 159], "ζ = 1": [17, 17, 66, 71, 82, 82, 83, 83, 83, 153, 153, 162]}, "(ζ, ζ, 0)": {"ζ = 0": [0, 0, 0, 54, 54, 54, 103, 103, 103, 151, 151, 151], "ζ = 1/4*": [18, 30, 45, 51, 60, 63, 102, 102, 102, 148, 151, 152], "ζ = 1/2": [22, 38, 51, 61, 71, 85, 91, 99, 101, 147, 154, 154], "ζ = 3/4*": [16, 48, 56, 69, 71, 77, 79, 89, 103, 151, 155, 161], "ζ = 1": [17, 17, 66, 71, 82, 82, 83, 83, 83, 153, 153, 162]}, "(ζ, ζ, ζ)": {"ζ = 0": [0, 0, 0, 54, 54, 54, 103, 103, 103, 151, 151, 151], "ζ = 1/8*": [14, 14, 38, 51, 56, 56, 103, 103, 103, 150, 150, 152], "ζ = 1/4*": [28, 28, 46, 56, 56, 73, 98, 103, 103, 149, 149, 153], "ζ = 3/8*": [40, 40, 53, 53, 53, 86, 97, 104, 104, 148, 148, 156], "ζ = 1/2": [47, 47, 48, 48, 67, 72, 104, 104, 104, 147, 147, 157]}}, "density_of_states": {"bin_width_cm-1": 10, "percent_of_modes": [0, 1, 5, 7, 7, 7, 10, 10, 8, 9, 10, 0, 0, 0, 6, 18, 1]}, "mean_frequency_cm-1": 89, "mean_frequency_by_element_cm-1": {"Y": 136, "Pd": 70, "Pb": 81}, "debye_temperature_of_the_mean_frequency_K": 171, "widest_gap_cm-1": 35, "branch_groups": [{"branches": 9, "range_cm-1": [0, 111], "kinetic_energy_percent": {"Pd": 63, "Pb": 31}}, {"branches": 3, "range_cm-1": [146, 162], "kinetic_energy_percent": {"Y": 82, "Pd": 12}}], "zero_point_energy_meV_per_atom": 16.6, "vibrational_free_energy_meV_per_atom": {"50 K": 14, "100 K": 5, "200 K": -29, "298 K": -75, "600 K": -260, "1000 K": -565}, "vibrational_entropy_J_per_K_mol_atoms": {"50 K": 11.2, "100 K": 24.0, "200 K": 39.9, "298 K": 49.6, "600 K": 66.8, "1000 K": 79.5}, "isochoric_heat_capacity_J_per_K_mol_atoms": {"50 K": 15.1, "100 K": 21.4, "200 K": 23.9, "298 K": 24.5, "600 K": 24.8, "1000 K": 24.9}, "isochoric_specific_heat_at_298_K_J_per_g_K": 0.192, "mean_on_site_force_constant_N_per_m": {"Y": 105, "Pd": 36, "Pb": 92}, "rms_displacement_along_one_axis_at_298_K_Å": {"Y": 0.111, "Pd": 0.168, "Pb": 0.106}, "rms_displacement_along_one_axis_at_0_K_Å": {"Y": 0.042, "Pd": 0.053, "Pb": 0.035}}, "measured": ["Measured: Debye temperature 173 K (calorimetric, low-temperature Cp/T analysis).", "Measured: Debye temperature 198 K (calorimetric, specific heat)."], "structure": {"cell": {"a": 6.842}, "sites": [["Y", "4a", 0, 0, 0], ["Pd", "8c", 0.25, 0.25, 0.25], ["Pb", "4b", 0.5, 0.5, 0.5]], "relaxed_in": "r²SCAN", "starting_structure": "a measured one from the Crystallography Open Database"}, "ground_state": {"method": "r²SCAN", "program": "dft", "energy_above_hull_meV_per_atom": 11, "magnetic_order": "none"}, "notes_on_the_results": {"notes": ["The zone's boundary is listed only where a wave doubles the cell. The softest mode there has 76% of its kinetic energy on Pd and 16% on Pb, and moves the atoms mostly across the wavevector. Pd moves furthest."]}, "run_times": {"this_property": ["r²SCAN single point, 2 runs (4 atoms): 16 s (12×12×12 k-mesh) and 24 s (16×16×16 k-mesh) on 4 vCPUs (Intel Xeon).", "r²SCAN single point, 13 runs: from 11 s (4 atoms, 12×12×12 k-mesh) to 2.4 min (16 atoms, 432 k-points) on 16 vCPUs, summing to 14 min.", "phonopy, phonon spectrum and thermal properties from given force constants (4 atoms): 2 s on 4 vCPUs (AMD EPYC).", "phonopy, phonon density of states from given force constants (4 atoms): 2 s on 4 vCPUs (AMD EPYC).", "phonopy, phonon dispersion from given force constants (4 atoms): 2 s on 4 vCPUs (AMD EPYC).", "Together these used 3.7 vCPU-hours."]}}